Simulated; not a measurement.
{"formula": "NiF2", "space_group": "P4_2/mnm", "property": "relaxed structure and ground state", "method": {"name": "vdW-DF-cx", "program": "VASP 6.6.1", "in_general": "The crystal is relaxed with density functional theory in VASP, a plane-wave PAW code, using vdW-DF-cx, a nonlocal van der Waals functional, with spin. DFT starts from a learned potential's guess (PET-MAD or PET-OMat) where that lies near the starting structure, and from the starting structure too where the guess goes far. A few collinear magnetic orders are tried wherever a moment survives, and the relaxation keeps the starting symmetry unless such an order lowers it. All this is at 0 K, for perfectly ordered crystals, without zero-point energy, spin–orbit coupling or a Hubbard U. VASP gives the energies, forces and stresses, and our own optimiser moves the atoms and the cell, with the stress corrected for the finite cutoff.", "caveats": ["This functional's exchange is a GGA's, which makes a magnetic insulator's gap far too narrow, or closes it. In our test rev-vdW-DF2 gave NiCl₂ 1.0 eV, where HSE06 gave 4.2."]}, "notes": ["This functional's exchange is a GGA's, which makes a magnetic insulator's gap far too narrow, or closes it. In our test rev-vdW-DF2 gave NiCl₂ 1.0 eV, where HSE06 gave 4.2."], "structure": {"cell": {"a": 4.651, "c": 3.065}, "sites": [["Ni", "2a", 0, 0, 0], ["F", "4f", 0.3028, 0.3028, 0]], "relaxed_in": "vdW-DF-cx", "starting_structure": "a measured one from the Crystallography Open Database", "before_relaxation": {"space_group": "P4_2/mnm", "cell": {"a": 4.65, "c": 3.084}, "sites": [["Ni", "2a", 0, 0, 0], ["F", "4f", 0.3036, 0.3036, 0]]}}, "values": {"volume_Å3_per_atom": 11.05, "density_g_per_cm3": 4.84, "formation_energy_eV_per_atom": -1.688, "band_gap_eV": 1.18, "least_direct_gap_eV": 1.22, "magnetic_order": "antiferromagnetic", "net_spin_moment_μB_per_formula_unit": 0.0, "largest_atomic_spin_moment_μB": 1.58}, "measured": ["Measured at an unlisted temperature: a = 4.650 Å and c = 3.084 Å (Costa et al., Acta Crystallographica B, 1993; COD 2100985). The relaxed volume is 0.6% smaller. In the measured cell, the relaxed fractional coordinates put every atom within 0.01 Å of its measured place."], "notes_on_the_results": {"notes": ["Relaxed NiF₂: space group P4_2/mnm, 6 atoms in the primitive cell, 11.05 Å³ per atom, 4.84 g/cm³", "Neighbours: Ni has 6 F (2 at 1.99 and 4 at 2.01 Å) [NiF₆ octahedron, angles 80 to 100°]. F has 3 Ni (1 at 1.99 and 2 at 2.01 Å). The shortest Ni–Ni distance is 3.06 Å.", "Formation energy: −1.688 eV per atom, from ferromagnetic fcc Ni (space group Fm-3m) and F₂ molecules.", "Magnetism: antiferromagnetic, with no net moment. Spins are parallel out to 3.06 Å, and opposed in all of the Ni–Ni pairs at 3.63 Å and in none at 4.65 Å. The spins form alternating (100) layers, 2.3 Å apart. The moments within atomic spheres, whose radii are about 0.4 of each atom's shortest bond and so grow with it, are Ni ±1.58, F ±0.05 μB.", "This is the lowest state found from ten collinear starts. On the structure relaxed from parallel spins, rougher runs with fewer k-points give the states these energies in meV per Ni, by the share of Ni–Ni pairs that are opposed: this order (none at 3.09 Å, all at 3.63 Å and none at 4.65 Å), −66; half at 3.09 Å, 3/4 at 3.63 Å and none at 4.65 Å, −55; all at 3.09 Å, half at 3.63 Å and half at 4.65 Å, −44; all at 3.09 Å, half at 3.63 Å and none at 4.65 Å, −42; parallel, 0. With each relaxed and with the full k-points, this state lies 67 meV per Ni below parallel spins. The list leaves out further states, from −41 up.", "Band gap (vdW-DF-cx): 1.18 eV, indirect, from Γ to M. The least direct gap is 1.22 eV, at M."]}, "run_times": {"this_calculation": ["VASP, vdW-DF-cx single point, 13 runs: from 15 s (6 atoms, 175 k-points, light settings) to 1.9 min (12 atoms, 64 k-points, spin-polarised, light settings) on 16 vCPUs, summing to 13 min.", "VASP, vdW-DF-cx single point, 2 runs (24 atoms, 32 k-points, spin-polarised, light settings): 2.4 to 3.1 min each on 32 vCPUs (AMD EPYC).", "The learned potential PET-OMat, finite-difference Hessian to precondition DFT's relaxation, 2 runs (6 atoms): 10 to 11 s each on 4 vCPUs (AMD EPYC).", "VASP, vdW-DF-cx relaxation, 2 runs (6 atoms, spin-polarised, 3 steps): 68 s (72 k-points) and 2.1 min (128 k-points) on 16 vCPUs.", "VASP, vdW-DF-cx single point with band energies (6 atoms, 300 k-points, bands at 197 k-points, spin-polarised): 1.7 min on 16 vCPUs (Intel Xeon).", "Together these used 7.8 vCPU-hours."]}}